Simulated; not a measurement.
{"formula": "NaB3O5", "space_group": "P2_1/c", "property": "relaxed structure and ground state", "method": {"name": "rev-vdW-DF2", "program": "VASP 6.6.1", "in_general": "The crystal is relaxed with density functional theory in VASP, a plane-wave PAW code, using rev-vdW-DF2, a nonlocal van der Waals functional, with spin. DFT starts from a learned potential's guess (PET-MAD or PET-OMat) where that lies near the starting structure, and from the starting structure too where the guess goes far. A few collinear magnetic orders are tried wherever a moment survives, and the relaxation keeps the starting symmetry unless such an order lowers it. All this is at 0 K, for perfectly ordered crystals, without zero-point energy, spin–orbit coupling or a Hubbard U. VASP gives the energies, forces and stresses, and our own optimiser moves the atoms and the cell, with the stress corrected for the finite cutoff."}, "values": {"volume_Å3_per_atom": 11.14, "density_g_per_cm3": 2.24, "formation_energy_eV_per_atom": -2.485, "band_gap_eV": 5.15, "least_direct_gap_eV": 5.15, "magnetic_order": "none"}, "structure": {"cell": {"a": 8.909, "b": 11.13, "c": 12.131, "beta": 90}, "sites": [["Na", "4e", 0.0632, 0.1651, 0.2122], ["Na", "4e", 0.389, 0.0918, 0.0777], ["Na", "4e", 0.4053, 0.6304, 0.0615], ["B", "4e", 0.0142, 0.2209, 0.9164], ["B", "4e", 0.1443, 0.6015, 0.4636], ["B", "4e", 0.2058, 0.6182, 0.6635], ["B", "4e", 0.2487, 0.1577, 0.4625], ["B", "4e", 0.2756, 0.1161, 0.6736], ["B", "4e", 0.2914, 0.5385, 0.845], ["B", "4e", 0.3241, 0.5429, 0.3096], ["B", "4e", 0.3595, 0.1677, 0.8578], ["B", "4e", 0.3637, 0.74, 0.7863], ["O", "4e", 0.0163, 0.6734, 0.4791], ["O", "4e", 0.0587, 0.6769, 0.6746], ["O", "4e", 0.1132, 0.1875, 0.401], ["O", "4e", 0.1738, 0.5728, 0.3565], ["O", "4e", 0.2241, 0.5181, 0.7449], ["O", "4e", 0.2201, 0.163, 0.5798], ["O", "4e", 0.2281, 0.5669, 0.5526], ["O", "4e", 0.3022, 0.5028, 0.1943], ["O", "4e", 0.3112, 0.0401, 0.4297], ["O", "4e", 0.302, 0.2019, 0.7563], ["O", "4e", 0.3203, 0.7134, 0.6814], ["O", "4e", 0.3529, 0.6528, 0.8685], ["O", "4e", 0.3697, 0.2513, 0.4421], ["O", "4e", 0.3996, 0.0504, 0.8766], ["O", "4e", 0.4202, 0.6498, 0.3138]], "relaxed_in": "rev-vdW-DF2", "starting_structure": "a measured one from the Crystallography Open Database", "before_relaxation": {"space_group": "P2_1/c", "cell": {"a": 8.99, "b": 11.033, "c": 12.107, "beta": 90.5}, "sites": [["Na", "4e", 0.0594, 0.161, 0.2141], ["Na", "4e", 0.3858, 0.0949, 0.0805], ["Na", "4e", 0.3992, 0.63, 0.0638], ["B", "4e", 0.0154, 0.2197, 0.9165], ["B", "4e", 0.1452, 0.6018, 0.4649], ["B", "4e", 0.2049, 0.6195, 0.6643], ["B", "4e", 0.2488, 0.1577, 0.4641], ["B", "4e", 0.2773, 0.1189, 0.6741], ["B", "4e", 0.286, 0.5403, 0.8471], ["B", "4e", 0.3214, 0.5399, 0.3115], ["B", "4e", 0.3603, 0.1726, 0.8572], ["B", "4e", 0.3601, 0.7412, 0.7882], ["O", "4e", 0.0177, 0.6729, 0.4795], ["O", "4e", 0.0598, 0.6797, 0.6742], ["O", "4e", 0.1157, 0.1913, 0.4008], ["O", "4e", 0.1735, 0.5718, 0.3593], ["O", "4e", 0.221, 0.5198, 0.7472], ["O", "4e", 0.2231, 0.1664, 0.5803], ["O", "4e", 0.2273, 0.5677, 0.5546], ["O", "4e", 0.2973, 0.5009, 0.1969], ["O", "4e", 0.3031, 0.0365, 0.4326], ["O", "4e", 0.3084, 0.2056, 0.7545], ["O", "4e", 0.3193, 0.7147, 0.6837], ["O", "4e", 0.3477, 0.6555, 0.8709], ["O", "4e", 0.3723, 0.2457, 0.4408], ["O", "4e", 0.3953, 0.0541, 0.8796], ["O", "4e", 0.4169, 0.6472, 0.3163]]}}, "measured": ["The calculation began from the structure of COD 2107353 (Krogh-Moe, Acta Crystallographica Section B, 1972)."], "notes_on_the_results": {"notes": ["Relaxed NaB₃O₅: space group P2_1/c, 108 atoms in the primitive cell, 11.14 Å³ per atom, 2.24 g/cm³", "Neighbours: Na1 has 7 O at 2.35 to 2.86 Å. Na2 and Na3 have 6 O at 2.24 to 2.79 Å [1 more O at 3.07 to 3.12 Å]. B1, B2, B5, B6, B8 and B9 have 3 O at 1.35 to 1.41 Å. B3, B4 and B7 have 4 O at 1.45 to 1.52 Å. O1, O2, O3, O4, O7, O8, O11, O12 and O15 have 2 B at 1.36 to 1.49 Å (119 to 130° apart) and 1 Na at 2.24 to 2.49 Å. O5, O9 and O14 have 2 B at 1.36 to 1.50 Å (117 to 136° apart) and 2 Na at 2.48 to 2.79 Å. O6 and O10 have 2 B at 1.35 to 1.45 Å (121 to 139° apart) and 1 Na at 2.65 to 2.86 Å. O13 has 2 B at 1.37 and 1.52 Å (122° apart) and 2 Na at 2.41 Å. The shortest Na–B distance is 2.81 Å and Na–Na 3.41 Å.", "Formation energy: −2.485 eV per atom, from bcc Na (space group Im-3m), α-rhombohedral B (space group R-3m) and O₂ molecules.", "Magnetism: no moments survive from a start with parallel spins.", "Band gap (rev-vdW-DF2): 5.15 eV, direct, at Γ."]}, "run_times": {"this_calculation": ["The learned potential PET-MAD, first guess at the structure, which DFT may not use (108 atoms): 37 s on 4 vCPUs (Intel Xeon).", "VASP, rev-vdW-DF2 single point, 2 runs (108 atoms): 14 min (4 k-points, spin-polarised, light settings) and 21 min (24 k-points) on 32 vCPUs (AMD EPYC).", "The learned potential PET-OMat, finite-difference Hessian to precondition DFT's relaxation (108 atoms): 40 s on 4 vCPUs (AMD EPYC).", "VASP, rev-vdW-DF2 relaxation (108 atoms, 4 k-points, 5 steps): 38 min on 32 vCPUs (Intel Xeon).", "VASP, rev-vdW-DF2 single point with band energies (108 atoms, 12 k-points, bands at 61 k-points): 67 min on 32 vCPUs (AMD EPYC).", "Together these used 75 vCPU-hours."]}}